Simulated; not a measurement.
{"formula": "BaHf2N3", "space_group": "Immm", "property": "Bader charges", "method": {"name": "r²SCAN, with Bader's analysis of the density", "program": "our DFT code", "known_error": "In our tests on over 100 crystals, our DFT code's and VASP's mean charges of an element differed by 0.01 e in the median, and by about 0.3 e at most, in perchlorates, where our DFT code's match a calculation with all the electrons."}, "notes": ["Sites are numbered by element in the order of the structure's list, and are given only where an element's atoms differ by 0.05 e or more.", "A Bader charge is not an oxidation state: in a salt it's usually smaller, and in an alloy it also counts how the atoms share the space.", "Our own script averages the atoms' charges, and gives any maximum of the density on a bond between two like atoms of a non-metal or metalloid to those atoms.", "Electrons between the atoms, as in an electride, count as an atom's unless the density has a maximum there.", "The values leave out spin–orbit coupling."], "values": {"mean_charges_e": {"Ba": 1.23, "Hf": 2.18, "N": -1.86}, "charges_of_unlike_sites_e": {"N1": -1.8, "N2": -1.89}, "mean_basin_volumes_Å3": {"Ba": 23.1, "Hf": 12.1, "N": 15.0}}, "structure": {"cell": {"a": 3.714, "b": 4.447, "c": 11.172}, "sites": [["Ba", "2a", 0, 0, 0], ["Hf", "4i", 0, 0, 0.3142], ["N", "2c", 0.5, 0.5, 0], ["N", "4j", 0.5, 0, 0.2142]], "relaxed_in": "r²SCAN", "starting_structure": "a calculated one from the Alexandria database"}, "ground_state": {"method": "r²SCAN", "program": "our DFT code", "energy_above_hull_meV_per_atom": 40, "magnetic_order": "none"}, "run_times": {"this_property": ["Our DFT code, r²SCAN single point with Bader charges (6 atoms, 1,125 k-points): 24 s on 4 vCPUs (AMD EPYC)."]}}